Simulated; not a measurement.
{"formula": "Zr4C3As", "space_group": "P6_3/mmc", "property": "electric field gradients and quadrupole couplings", "method": {"name": "r²SCAN", "program": "dft", "known_error": "In our tests on 74 crystals, 83 quadrupole couplings of various elements lay typically 10% from the measured ones, and within 25% four times in five, though small ones can be far off."}, "notes": ["The gradients are for atoms at rest. Vzz is the tensor's principal value of largest size. A coupling is the size of eQVzz/h, for the isotope's tabulated quadrupole moment Q (Stone, IAEA, INDC(NDS)-0833, 2021). A site's number counts its element's sites in the structure's order."], "caution": "Some of these results are doubtful; see the notes after them.", "values": {"sites": {"Zr1": {"Vzz_1e21_V_per_m2": 1.45, "asymmetry": 0.0, "isotope": "91Zr", "quadrupole_coupling_size_MHz": 6.18, "highest_NQR_line_MHz": 1.85}, "Zr2": {"Vzz_1e21_V_per_m2": 0.24, "asymmetry": 0.0, "isotope": "91Zr", "quadrupole_coupling_size_MHz": 1.04, "highest_NQR_line_MHz": 0.312}, "C1": {"Vzz_1e21_V_per_m2": 0.49, "asymmetry": 0.0}, "C2": {"Vzz_1e21_V_per_m2": 0.34, "asymmetry": 0.0}, "As": {"Vzz_1e21_V_per_m2": -5.13, "asymmetry": 0.0, "Vzz_axis": "along c", "isotope": "75As", "quadrupole_coupling_size_MHz": 38.6, "highest_NQR_line_MHz": 19.3}}}, "structure": {"cell": {"a": 3.412, "c": 23.389}, "sites": [["Zr", "4e", 0, 0, 0.1676], ["Zr", "4f", "1/3", "2/3", 0.0557], ["C", "2a", 0, 0, 0], ["C", "4f", "1/3", "2/3", 0.6174], ["As", "2c", "1/3", "2/3", 0.25]], "relaxed_in": "r²SCAN", "starting_structure": "a calculated one from the Open Quantum Materials Database"}, "ground_state": {"method": "r²SCAN", "program": "dft", "energy_above_hull_meV_per_atom": 2, "magnetic_order": "none"}, "notes_on_the_results": {"notes": ["By Löwdin's projections, As's p orbital along the axis of Vzz holds 1.35 electrons, and the two across it 1.26 each on average. These counts move charge from anions to cations, so they compare only between sites with like neighbours, and to about 0.03 electron. In our tests an imbalance of under 0.2 electron followed the gradient poorly.", "At Zr1, Zr2, C1 and C2, a coarser mesh of k-points may change the gradient by up to a quarter, or by 0.04 × 10²¹ V/m² where it is small."]}, "run_times": {"this_property": ["r²SCAN single point with electric field gradients, 2 runs (16 atoms): 6 s (675 k-points) and 9 s (1,083 k-points) on 16 vCPUs (AMD EPYC).", "r²SCAN single point (16 atoms, 675 k-points): 11 s on 16 vCPUs (AMD EPYC).", "Together these used 6.9 vCPU-minutes."]}}